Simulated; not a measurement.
{"formula": "BaBiO3", "space_group": "C2/m", "property": "vacancy", "of": {"defect": "Ba vacancy", "charge": 0}, "method": {"name": "r²SCAN supercell, relaxed in a fixed cell", "program": "dft", "known_error": "In 25 pure metals the vacancy's energy was 0.3 eV from the measured one on average and up to 1.1 eV off, and five vacancies other than O's in compounds with a gap were 0.2 to 1.1 eV too low; no alloy or metallic compound was checked, and of magnetic compounds only two oxides, whose O vacancies were 0.3 and 0.9 eV too high."}, "notes": ["It is in a supercell of 60 atoms that repeats every 10.6 Å.", "In the compound the chemical potential of Ba is at most its element's, and wherever it is lower, the vacancy costs less by as much.", "Only the neutral defect was calculated, though in a crystal with a gap a charged one may cost less.", "The values leave out spin–orbit coupling."], "caution": "Some of these results are doubtful; see the notes after them.", "values": {"formation_energy_with_its_atom_put_in_its_element_eV": 6.71, "element_as": "bcc Ba (space group Im-3m)", "change_of_net_moment_muB": 0.0}, "structure": {"cell": {"a": 10.641, "b": 6.15, "c": 6.207, "beta": 125.33}, "sites": [["Ba", "4i", 0.2489, 0, 0.7425], ["Bi", "2a", 0, 0, 0], ["Bi", "2d", 0, 0.5, 0.5], ["O", "4i", 0.2606, 0, 0.1886], ["O", "8j", 0.0396, 0.2577, 0.3011]], "relaxed_in": "r²SCAN", "starting_structure": "a measured one from the Crystallography Open Database"}, "ground_state": {"method": "r²SCAN", "program": "dft", "energy_above_hull_meV_per_atom": 0, "magnetic_order": "none"}, "notes_on_the_results": {"notes": ["With no atom moved, it would take 8.40 eV in a run without spin, and perhaps far less with spin. In the unrelaxed cell, electrons or holes crowd the bands, for which our own rough estimate has taken 0.24 eV off. Without such corrections, relaxing gains 1.92 eV.", "Relaxing moves the nearest atoms: 7 O by 0.20 to 0.40 Å outwards. The distances that shorten by 0.4 Å or more, to under 3.6 Å, are 2 Ba–O from 3.35 to 2.93 Å and 1 Ba–O from 3.51 to 3.05 Å.", "The crystal's gap in r²SCAN is 0.29 eV, and the vacancy leaves no level deep in it, and no free electrons or holes.", "One Bi lies 7.2 Å away, about as far as the supercell reaches, yet its bond to one O, which is 5.3 Å from the defect, goes from 2.30 to 2.13 Å. So the distortion may be that of the defect and its copies together, and a lone one's may differ. A learned potential (PET-OMat) gave DFT its first guess, and found no other low minimum by pushing the atoms around this vacancy. Four further starting structures for DFT had a new bond between two of the vacancy's anions. One of those gave the lowest form, though those anions moved apart again. Also relaxed: the same site from its first guess, 0.07 eV higher (its largest move is O's 0.41 Å, its shortest new contact is Ba–O at 2.96 Å and its highest filled level lies about 0.1 eV above the valence band); the same site from a starting structure with bonded anions, 2.38 eV higher (its largest move is O's 1.07 Å and its shortest new contact is O–O at 1.61 Å).", "The remaining notes are on the crystal's structure and ground state.", "In r²SCAN, a gap as narrow as this crystal's is often half the real one, or less."]}, "run_times": {"this_property": ["The learned potential PET-OMat, relaxations of a supercell with a vacancy (59 atoms, 1 defect position): 41 s on 16 vCPUs (Intel Xeon).", "r²SCAN relaxation in a fixed cell, 7 runs (12 k-points): from 39 s (59 atoms, 7 steps) to 2.3 min (59 atoms, 12 steps) on 16 vCPUs (AMD EPYC), summing to 7.9 min.", "r²SCAN single point, 15 runs (59 atoms): from 23 s (12 k-points) to 81 s (36 k-points) on 16 vCPUs (AMD EPYC), summing to 12 min.", "r²SCAN single point, 2 runs (10 atoms): 8 s (72 k-points) and 32 s (6×6×6 k-mesh) on 4 vCPUs.", "Together these used 5.6 vCPU-hours.", "Its runs, timed or not, include those on the perfect crystal, but not any shared ones behind its element's energy."]}}